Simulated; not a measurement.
{"subject": "A step of wet etching: the In–N bond of InF₂(H₂O)–NHIn(OH)₂(H₂O), attacked in water by H₂O₂, keeping its O–O bond, with 3 further water molecules", "context": "The cluster is a free molecule that stands for one site of InN, with no lattice to hold it. A metal starts with at most four neighbours here, fewer than it has in many solids, and so may react far more easily than its film. Its levels include its uptake of water, which is taken to be fast, so they aren't like for like with a nonmetal's. It can take up only the case's own few waters, which it shares with any second metal, so it may still have too few. The etchant is met in peroxide baths. Clusters and etchants are crossed systematically, so this needn't be a workable etch, and one step's rate isn't a film's etch rate.", "cluster_smiles": "[OH][In]([OH])(<-[OH2])[NH:2][In:1](<-[OH2])([F])[F]", "etchant_smiles": "[OH:3]O", "numbered_atoms": "1 is the centre, 2 leaves it, and 3 or an atom like it attacks. Protons on N, O, S and halogens are free to move, so the names are of the starting forms.", "total_charge": 0, "method": {"search": "A learned potential (OrbMol-v2), with a correction for the solvent that we fitted to DFT, searched at random for the complexes, intermediates and saddles, with protons passing directly or by way of the other molecules. It kept only paths on which the named etchant breaks the named bond, though a water may bind the centre too, and which leave the cluster's other bonds whole. So an attack by another of the molecules, on another bond or on a capping group may be faster. It also left out structures with a further bridge to a metal, which can be much lower. Most of that search ran on a quicker network that we taught to copy the potential, which then refined the lowest. A second search tried more of the waters on each metal, and other ways of sharing them and their protons, at the minima and saddles of the likelier paths, and a third did so again at those that then seemed to decide the barrier. DFT converged those that seemed clearly lower, and ωB97M-V chose among them. B3LYP-D4 binds each of a metal's ligands about 10 kJ/mol more weakly than ωB97M-V. That, and its liking for H₃O⁺, were then allowed for in choosing those forms, the paths and the side wells. All structures are closed shells, so no path by way of radicals, or of the solid's own electrons and holes, was searched.", "structures_and_vibrations": "B3LYP-D4 in PySCF, in a C-PCM continuum of water with SMD's radii (but at least 2 Å for metals), then converged the lowest candidates, followed each saddle downhill to both its ends by relaxations in short steps, and gave the vibrations, by differences of its forces. Its basis is def2-SVP on H to F, and def2-TZVP on heavier atoms without the main groups' f functions, with diffuse functions on N, chalcogens and halogens. Every structure, vibration and energy here is from DFT or beyond. ", "energies": "Final energies are single points by PySCF, in the def2-TZVPD basis with density fitting, in SMD's continuum of water at 25 °C, with SMD18's radii for Br and I and at least 2 Å for each metal. Elements past Kr have def2's scalar-relativistic core potentials, and there is no other relativity, no spin–orbit coupling and no counterpoise correction. The second continuum is C-PCM, with 1.2 times the van der Waals radii (1.32 Å for H, and at least 2.4 Å for metals) and no surface tensions. The values in a vacuum are on the same structures. There most ions with two or more negative charges don't bind their last electrons, which only the basis holds in. CCSD(T) is a composite estimate of its basis limit in a vacuum, with ωB97M-V's solvation energy added: Hartree–Fock in quadruple zeta, MP2's correlation extrapolated from triple and quadruple zeta (both by PySCF), and Psi4's DLPNO-CCSD(T) less its local MP2 in triple zeta, with its normal cut-offs, but for a tight one on pairs and looser ones on triples. The bases are jun-cc-pV(n+d)Z for H, B to F and Al to Cl, cc-pwCVnZ for the d block, and aug-cc-pwCVnZ less its highest diffuse shell for the heavier p block, with core potentials from Cu on. The d block's outer cores and the heavier p block's d shells are correlated, and other cores are frozen. On 14 small reactions of ours, the local approximation was 0.014 eV (0.6% of their mean size) from canonical CCSD(T) on average, and at most 0.04 eV (3%), and bound every complex a little too weakly.", "charges_and_bond_orders": "Charges, Wiberg's bond orders (both in intrinsic atomic orbitals) and frontier levels are ωB97M-V's in SMD. Atoms are numbered by their lines in that point's own structure, and angles are in degrees.", "free_energies": "A free energy adds to each method's energy the zero-point and thermal terms of a rigid rotor and harmonic oscillator, with Grimme's free-rotor entropy for soft modes, at 1 mol/L. Each state is the lowest arrangement that was found for it, with no symmetry number or entropy of conformers, so values are for one bond. Changes of conformer and of hydrogen bonds, the moves of protons away from an intermediate's centre or within the reactants' and products' complexes, and a metal's uptake of water are all taken to be fast.", "barriers_and_rates": "The barrier is the largest rise in free energy along the path, from the separate reactants, their complex, or any intermediate that is reached before that rise's top. B3LYP-D4, with estimated thermal terms, judges which minima off the path are so reached. But where such a minimum seemed deep enough to raise the barrier, and its way in lay within about 30 kJ/mol of that top, ωB97M-V at 25 °C settles it for all methods. Every method's barrier is along the path that is lowest by ωB97M-V, which needn't be its own lowest. Rates are Eyring's, with no tunnelling or recrossing. The continuum is that of pure water at 25 °C at every temperature, which is a rough stand-in for a hot or concentrated bath, and its own entropy is counted in the energy. Bringing molecules together costs a gas's entropy here, so a barrier from the separate reactants probably grows too fast with temperature, by roughly 15 kJ/mol in 100 K, and these rates give no reliable activation energy."}, "known_errors": "These calculations missed their check against measurements, in every method. On 31 measured rates of molecules in water, ωB97M-V's barriers are 13 kJ/mol (17%) off on average, which is over a hundredfold in rate. It orders 49 of 53 clearly different pairs of molecules' rates rightly, but its differences are about as far off as the measured ones are large. Against 19 etch rates of Si, Ge and their compounds, each taken as one site's barrier, it's 27 kJ/mol (30%) off, and orders only 16 of 21 clear pairs rightly, so it doesn't predict selectivities. Its 22 activation energies are 30 kJ/mol (51%) too low on average. No molecule tested an oxidation, fluoride's attack on Si, or any bond of Si or Ge but Si–O, and nothing tested HfO₂, ZrO₂, a low-k film or any III–V compound but AlN. For metals, ωB97M-V's barriers are 15 kJ/mol (29%) too low on average for eight exchanges on dissolved Al and Ga. Against nine etch rates of metals' oxides they are 44 (54%) too low, and order only 8 of 14 clear pairs rightly. In our own tests, three new searches in place of the one, with an earlier and less thorough way of following them up, moved 102 barriers by 4 kJ/mol (6%) on average, 13 of them by over 10, and by at most 26. Converging and vibrating the structures again in a triple-zeta basis on every atom moved 21 smaller cases' barriers by 1.2 kJ/mol (1.4%) on average, and by at most 4. The forces leave out the grid's response. Adding it, on a finer grid, moved 34 structures' free energies by 0.3 kJ/mol on average (0.4% of a typical barrier), and by at most 3.", "separate_reactants": {"about": "The zero of every level is the cluster alone at 1 mol/L, and the etchant together with its waters at 1 mol/L, each in the continuum. The cluster's form has NH₂(In)(In) and OH(In) in place of the named form's NH(In)(In) and OH₂(In), since none was found that is clearly lower by ωB97M-V. Its metal has taken up no more water there, so the other levels include any that it then binds.", "cluster": {"centre": "In6", "centre's_charge": 1.72, "centre's_neighbours": [{"atoms": "In6–N5", "group": "NH₂(In), which leaves", "length_ang": 2.15, "bond_order": 0.51, "charge": -1.01, "hydrogen_bonds_accepted": 0}, {"atoms": "In6–O7", "group": "OH", "length_ang": 2.069, "bond_order": 0.52, "charge": -0.91, "hydrogen_bonds_accepted": 1, "angle_from_the_leaving_atom": 108}, {"atoms": "In6–F8", "group": "F", "length_ang": 2.031, "bond_order": 0.48, "charge": -0.7, "hydrogen_bonds_accepted": 0, "angle_from_the_leaving_atom": 112}, {"atoms": "In6–F9", "group": "F", "length_ang": 2.032, "bond_order": 0.48, "charge": -0.7, "hydrogen_bonds_accepted": 0, "angle_from_the_leaving_atom": 111}], "highest_filled_eV": -10.791, "lowest_empty_eV": -0.163, "imaginary_modes_counted_as_real_per_cm": ["11i"]}, "etchant_with_its_waters": {"molecules": "H₂O₂ + 3 H₂O", "highest_filled_eV": -10.452}}, "mechanism": "binding first: the metal takes a new group, beside its waters or in place of one, and the bond breaks afterwards", "lowest_path_found": [{"point": "the reactants' complex", "molecules": "In₂H₁₃NO₇F₂ + H₂O₂", "free_energy_at_25_C_kJ_per_mol": {"ωB97M-V": -52.3, "PBE0-D3(BJ)": -38.3, "r²SCAN-D4": -67.3, "LC-ωPBE-D3(BJ)": -41.4, "ωB97M-V in C-PCM": -72.9}, "energy_without_thermal_terms_by_ωB97M-V_kJ_per_mol": -130.9, "centre": "In6", "centre's_charge": 1.59, "centre's_neighbours": [{"atoms": "In6–N5", "group": "NH₂(In), which leaves", "length_ang": 2.211, "bond_order": 0.42, "charge": -1.01, "hydrogen_bonds_accepted": 0}, {"atoms": "In6–O7", "group": "OH₂", "length_ang": 2.339, "bond_order": 0.24, "charge": -0.72, "hydrogen_bonds_accepted": 0, "angle_from_the_leaving_atom": 87}, {"atoms": "In6–F8", "group": "F", "length_ang": 2.136, "bond_order": 0.35, "charge": -0.68, "hydrogen_bonds_accepted": 1, "angle_from_the_leaving_atom": 87}, {"atoms": "In6–F9", "group": "F", "length_ang": 2.073, "bond_order": 0.43, "charge": -0.73, "hydrogen_bonds_accepted": 0, "angle_from_the_leaving_atom": 168}, {"atoms": "In6–O12", "group": "OH", "length_ang": 2.138, "bond_order": 0.44, "charge": -0.94, "hydrogen_bonds_accepted": 1, "angle_from_the_leaving_atom": 87}, {"atoms": "In6–O14", "group": "OH₂", "length_ang": 2.277, "bond_order": 0.28, "charge": -0.75, "hydrogen_bonds_accepted": 0, "angle_from_the_leaving_atom": 103}]}, {"point": "saddle 1", "what": "Between the two ends of its descents, In6–O10 forms.", "unstable_mode_per_cm": "78i", "that_mode_mostly_changes": ["In6–O10"], "free_energy_at_25_C_kJ_per_mol": {"ωB97M-V": -23.6, "PBE0-D3(BJ)": -15.5, "r²SCAN-D4": -37.0, "LC-ωPBE-D3(BJ)": -14.5, "ωB97M-V in C-PCM": -38.2}, "energy_without_thermal_terms_by_ωB97M-V_kJ_per_mol": -104.5, "centre": "In6", "centre's_charge": 1.6, "centre's_neighbours": [{"atoms": "In6–N5", "group": "NH₂(In), which leaves", "length_ang": 2.163, "bond_order": 0.49, "charge": -1.0, "hydrogen_bonds_accepted": 0}, {"atoms": "In6–O7", "group": "OH₂", "length_ang": 2.324, "bond_order": 0.25, "charge": -0.74, "hydrogen_bonds_accepted": 0, "angle_from_the_leaving_atom": 86}, {"atoms": "In6–F8", "group": "F", "length_ang": 2.06, "bond_order": 0.45, "charge": -0.72, "hydrogen_bonds_accepted": 0, "angle_from_the_leaving_atom": 105}, {"atoms": "In6–F9", "group": "F", "length_ang": 2.134, "bond_order": 0.35, "charge": -0.68, "hydrogen_bonds_accepted": 1, "angle_from_the_leaving_atom": 90}, {"atoms": "In6–O10", "group": "OH(O)", "length_ang": 3.199, "bond_order": 0.06, "charge": -0.43, "hydrogen_bonds_accepted": 1, "angle_from_the_leaving_atom": 83}, {"atoms": "In6–O14", "group": "OH", "length_ang": 2.074, "bond_order": 0.53, "charge": -0.92, "hydrogen_bonds_accepted": 1, "angle_from_the_leaving_atom": 149}]}, {"point": "intermediate 1", "what": "an intermediate with the bond whole, and a new group other than water on the metal", "molecules": "In₂H₁₃NO₈F₂ + H₂O", "free_energy_at_25_C_kJ_per_mol": {"ωB97M-V": -46.9, "PBE0-D3(BJ)": -34.8, "r²SCAN-D4": -64.5, "LC-ωPBE-D3(BJ)": -37.1, "ωB97M-V in C-PCM": -72.2}, "energy_without_thermal_terms_by_ωB97M-V_kJ_per_mol": -120.4, "centre": "In6", "centre's_charge": 1.58, "centre's_neighbours": [{"atoms": "In6–N5", "group": "NH₂(In), which leaves", "length_ang": 2.202, "bond_order": 0.43, "charge": -1.01, "hydrogen_bonds_accepted": 0}, {"atoms": "In6–O7", "group": "OH₂", "length_ang": 2.317, "bond_order": 0.25, "charge": -0.71, "hydrogen_bonds_accepted": 0, "angle_from_the_leaving_atom": 88}, {"atoms": "In6–F8", "group": "F", "length_ang": 2.112, "bond_order": 0.37, "charge": -0.68, "hydrogen_bonds_accepted": 1, "angle_from_the_leaving_atom": 88}, {"atoms": "In6–F9", "group": "F", "length_ang": 2.069, "bond_order": 0.44, "charge": -0.72, "hydrogen_bonds_accepted": 0, "angle_from_the_leaving_atom": 169}, {"atoms": "In6–O10", "group": "OH(O)", "length_ang": 2.354, "bond_order": 0.24, "charge": -0.42, "hydrogen_bonds_accepted": 0, "angle_from_the_leaving_atom": 100}, {"atoms": "In6–O14", "group": "OH", "length_ang": 2.155, "bond_order": 0.4, "charge": -0.9, "hydrogen_bonds_accepted": 2, "angle_from_the_leaving_atom": 92}]}, {"point": "saddle 2", "what": "Between the two ends of its descents, In6–N5 breaks, H21 moves from O7 to N5 and H24 moves from O10 to O3.", "unstable_mode_per_cm": "158i", "that_mode_mostly_changes": ["N5–In6", "N5–H21"], "free_energy_at_25_C_kJ_per_mol": {"ωB97M-V": 18.9, "PBE0-D3(BJ)": 26.8, "r²SCAN-D4": -3.3, "LC-ωPBE-D3(BJ)": 30.9, "ωB97M-V in C-PCM": -1.6}, "energy_without_thermal_terms_by_ωB97M-V_kJ_per_mol": -52.8, "centre": "In6", "centre's_charge": 1.62, "centre's_neighbours": [{"atoms": "In6–N5", "group": "NH₂(In), which leaves", "length_ang": 2.997, "bond_order": 0.11, "charge": -1.02, "hydrogen_bonds_accepted": 1}, {"atoms": "In6–O7", "group": "OH₂", "length_ang": 2.247, "bond_order": 0.28, "charge": -0.73, "hydrogen_bonds_accepted": 0, "angle_from_the_leaving_atom": 61}, {"atoms": "In6–F8", "group": "F", "length_ang": 2.069, "bond_order": 0.41, "charge": -0.66, "hydrogen_bonds_accepted": 1, "angle_from_the_leaving_atom": 77}, {"atoms": "In6–F9", "group": "F", "length_ang": 2.053, "bond_order": 0.46, "charge": -0.72, "hydrogen_bonds_accepted": 0, "angle_from_the_leaving_atom": 154}, {"atoms": "In6–O10", "group": "O(O)", "length_ang": 2.177, "bond_order": 0.39, "charge": -0.55, "hydrogen_bonds_accepted": 1, "angle_from_the_leaving_atom": 103}, {"atoms": "In6–O14", "group": "OH", "length_ang": 2.106, "bond_order": 0.45, "charge": -0.9, "hydrogen_bonds_accepted": 2, "angle_from_the_leaving_atom": 82}], "other_changing_bonds": [{"atoms": "O3–H24", "length_ang": 1.051, "bond_order": 0.61}, {"atoms": "N5–H21", "length_ang": 1.788, "bond_order": 0.11}, {"atoms": "O10–H24", "length_ang": 1.451, "bond_order": 0.22}], "other_imaginary_modes_counted_as_real_per_cm": ["4i"]}, {"point": "the products' complex", "molecules": "InH₇O₅F₂ + InH₈NO₄", "free_energy_at_25_C_kJ_per_mol": {"ωB97M-V": -60.8, "PBE0-D3(BJ)": -45.4, "r²SCAN-D4": -83.7, "LC-ωPBE-D3(BJ)": -51.2, "ωB97M-V in C-PCM": -87.8}, "energy_without_thermal_terms_by_ωB97M-V_kJ_per_mol": -133.5, "centre": "In6", "centre's_charge": 1.62, "centre's_neighbours": [{"atoms": "In6–N5", "group": "NH₃(In), which leaves", "length_ang": 5.816, "bond_order": 0, "charge": -0.81, "hydrogen_bonds_accepted": 0}, {"atoms": "In6–O7", "group": "OH₂", "length_ang": 2.21, "bond_order": 0.32, "charge": -0.76, "hydrogen_bonds_accepted": 0}, {"atoms": "In6–F8", "group": "F", "length_ang": 2.056, "bond_order": 0.45, "charge": -0.72, "hydrogen_bonds_accepted": 0}, {"atoms": "In6–F9", "group": "F", "length_ang": 2.108, "bond_order": 0.38, "charge": -0.7, "hydrogen_bonds_accepted": 1}, {"atoms": "In6–O10", "group": "O(O)", "length_ang": 2.165, "bond_order": 0.4, "charge": -0.56, "hydrogen_bonds_accepted": 1}, {"atoms": "In6–O12", "group": "OH₂", "length_ang": 2.217, "bond_order": 0.32, "charge": -0.76, "hydrogen_bonds_accepted": 0}, {"atoms": "In6–O14", "group": "OH₂", "length_ang": 2.297, "bond_order": 0.26, "charge": -0.71, "hydrogen_bonds_accepted": 0}]}], "barrier": {"at_25_C_kJ_per_mol": {"ωB97M-V": 71.2, "PBE0-D3(BJ)": 65.1, "r²SCAN-D4": 64.0, "LC-ωPBE-D3(BJ)": 72.2, "ωB97M-V in C-PCM": 71.3}, "range_over_the_methods_kJ_per_mol": 8.2, "that_range_as_percent_of_ωB97M-V's_barrier": 12, "by_ωB97M-V_it_runs": "from the reactants' complex to saddle 2", "its_parts_by_ωB97M-V_kJ_per_mol": {"energy_in_a_vacuum": 90.0, "the_continuum": -11.9, "zero_point_energy": -5.4, "thermal_enthalpy": -1.2, "minus_T_times_entropy": -0.2}, "the_same_rise_by_the_structures'_B3LYP-D4_kJ_per_mol": 66.2}, "rates": [{"celsius": 25, "barrier_by_ωB97M-V_kJ_per_mol": 71.2, "log10_of_the_rate_per_second_with_1_mol_per_L_of_etchant": {"ωB97M-V": 0.3, "PBE0-D3(BJ)": 1.4, "r²SCAN-D4": 1.6, "LC-ωPBE-D3(BJ)": 0.1, "ωB97M-V in C-PCM": 0.3}}, {"celsius": 80, "barrier_by_ωB97M-V_kJ_per_mol": 71.4, "log10_of_the_rate_per_second_with_1_mol_per_L_of_etchant": {"ωB97M-V": 2.3, "PBE0-D3(BJ)": 3.2, "r²SCAN-D4": 3.4, "LC-ωPBE-D3(BJ)": 2.2, "ωB97M-V in C-PCM": 2.3}}], "another_path": {"mechanism": "binding first: the metal takes a new group, beside its waters or in place of one, and the bond breaks afterwards", "points": ["the reactants' complex", {"point": "saddle 3", "what": "Between the two ends of its descents, In6–O10 forms and H28 moves from O10 to O13.", "unstable_mode_per_cm": "642i", "that_mode_mostly_changes": ["O10–H28", "O13–H28"], "free_energy_at_25_C_kJ_per_mol": {"ωB97M-V": -33.3, "PBE0-D3(BJ)": -11.3, "r²SCAN-D4": -54.7, "LC-ωPBE-D3(BJ)": -16.2, "ωB97M-V in C-PCM": -58.6}, "energy_without_thermal_terms_by_ωB97M-V_kJ_per_mol": -104.4, "centre": "In6", "centre's_charge": 1.56, "centre's_neighbours": [{"atoms": "In6–N5", "group": "NH₂(In), which leaves", "length_ang": 2.172, "bond_order": 0.47, "charge": -1.0, "hydrogen_bonds_accepted": 0}, {"atoms": "In6–O7", "group": "OH₂", "length_ang": 2.336, "bond_order": 0.23, "charge": -0.72, "hydrogen_bonds_accepted": 0, "angle_from_the_leaving_atom": 94}, {"atoms": "In6–F8", "group": "F", "length_ang": 2.21, "bond_order": 0.29, "charge": -0.67, "hydrogen_bonds_accepted": 2, "angle_from_the_leaving_atom": 85}, {"atoms": "In6–F9", "group": "F", "length_ang": 2.078, "bond_order": 0.43, "charge": -0.73, "hydrogen_bonds_accepted": 0, "angle_from_the_leaving_atom": 103}, {"atoms": "In6–O10", "group": "O(O)", "length_ang": 2.399, "bond_order": 0.23, "charge": -0.5, "hydrogen_bonds_accepted": 1, "angle_from_the_leaving_atom": 82}, {"atoms": "In6–O14", "group": "OH", "length_ang": 2.098, "bond_order": 0.5, "charge": -0.95, "hydrogen_bonds_accepted": 1, "angle_from_the_leaving_atom": 154}], "other_changing_bonds": [{"atoms": "O10–H28", "length_ang": 1.218, "bond_order": 0.41}, {"atoms": "O13–H28", "length_ang": 1.204, "bond_order": 0.43}]}, {"point": "intermediate 2", "what": "an intermediate with the bond whole, and a new group other than water on the metal", "molecules": "In₂H₁₃NO₈F₂ + H₂O", "free_energy_at_25_C_kJ_per_mol": {"ωB97M-V": -40.4, "PBE0-D3(BJ)": -28.5, "r²SCAN-D4": -59.6, "LC-ωPBE-D3(BJ)": -28.6, "ωB97M-V in C-PCM": -60.1}, "energy_without_thermal_terms_by_ωB97M-V_kJ_per_mol": -121.2, "centre": "In6", "centre's_charge": 1.58, "centre's_neighbours": [{"atoms": "In6–N5", "group": "NH₂(In), which leaves", "length_ang": 2.204, "bond_order": 0.43, "charge": -1.0, "hydrogen_bonds_accepted": 0}, {"atoms": "In6–O7", "group": "OH₂", "length_ang": 2.32, "bond_order": 0.25, "charge": -0.73, "hydrogen_bonds_accepted": 0, "angle_from_the_leaving_atom": 90}, {"atoms": "In6–F8", "group": "F", "length_ang": 2.073, "bond_order": 0.44, "charge": -0.73, "hydrogen_bonds_accepted": 0, "angle_from_the_leaving_atom": 96}, {"atoms": "In6–F9", "group": "F", "length_ang": 2.108, "bond_order": 0.38, "charge": -0.69, "hydrogen_bonds_accepted": 1, "angle_from_the_leaving_atom": 173}, {"atoms": "In6–O10", "group": "O(O)", "length_ang": 2.22, "bond_order": 0.34, "charge": -0.52, "hydrogen_bonds_accepted": 2, "angle_from_the_leaving_atom": 92}, {"atoms": "In6–O14", "group": "OH₂", "length_ang": 2.256, "bond_order": 0.3, "charge": -0.76, "hydrogen_bonds_accepted": 0, "angle_from_the_leaving_atom": 91}]}, {"point": "saddle 4", "what": "Between the two ends of its descents, In6–N5 breaks and H21 moves from O7 to N5.", "unstable_mode_per_cm": "156i", "that_mode_mostly_changes": ["N5–In6", "N5–H21"], "free_energy_at_25_C_kJ_per_mol": {"ωB97M-V": 20.3, "PBE0-D3(BJ)": 28.3, "r²SCAN-D4": -1.9, "LC-ωPBE-D3(BJ)": 32.2, "ωB97M-V in C-PCM": 0.9}, "energy_without_thermal_terms_by_ωB97M-V_kJ_per_mol": -53.4, "centre": "In6", "centre's_charge": 1.62, "centre's_neighbours": [{"atoms": "In6–N5", "group": "NH₂(In), which leaves", "length_ang": 2.995, "bond_order": 0.11, "charge": -1.02, "hydrogen_bonds_accepted": 1}, {"atoms": "In6–O7", "group": "OH₂", "length_ang": 2.247, "bond_order": 0.28, "charge": -0.73, "hydrogen_bonds_accepted": 0, "angle_from_the_leaving_atom": 61}, {"atoms": "In6–F8", "group": "F", "length_ang": 2.07, "bond_order": 0.41, "charge": -0.66, "hydrogen_bonds_accepted": 1, "angle_from_the_leaving_atom": 76}, {"atoms": "In6–F9", "group": "F", "length_ang": 2.052, "bond_order": 0.46, "charge": -0.72, "hydrogen_bonds_accepted": 0, "angle_from_the_leaving_atom": 154}, {"atoms": "In6–O10", "group": "O(O)", "length_ang": 2.177, "bond_order": 0.39, "charge": -0.55, "hydrogen_bonds_accepted": 1, "angle_from_the_leaving_atom": 103}, {"atoms": "In6–O14", "group": "OH", "length_ang": 2.107, "bond_order": 0.45, "charge": -0.9, "hydrogen_bonds_accepted": 2, "angle_from_the_leaving_atom": 83}], "other_changing_bonds": [{"atoms": "N5–H21", "length_ang": 1.784, "bond_order": 0.11}]}, "the products' complex"], "barrier_at_25_C_kJ_per_mol": {"ωB97M-V": 72.7, "PBE0-D3(BJ)": 66.6, "r²SCAN-D4": 65.4, "LC-ωPBE-D3(BJ)": 73.6, "ωB97M-V in C-PCM": 73.8}}, "net_reaction": {"about": "That bond's reaction with the neutral reagent, between separate molecules in the continuum with no explicit water, each at 1 mol/L but for water, which is pure. The form of [OH][In]([OH])(<-[OH2])[NH][In](<-[OH2])([F])[F] that is used has NH₂(In)(In) and OH(In) in place of the named form's NH(In)(In) and OH₂(In), since none was found that is clearly lower by ωB97M-V. The form of [NH2][In]([OH])([OH])<-[OH2] that is used has NH₃(In) and OH(In) in place of the named form's NH₂(In) and OH₂(In), since none was found that is clearly lower by ωB97M-V. Against eight measured equilibria, ωB97M-V's net reactions are 28 kJ/mol (109%) too favourable for the four in which HF replaces a borate's OH, and 6 (47%) off on average for the rest.", "smiles": "OO + [OH][In]([OH])(<-[OH2])[NH][In](<-[OH2])([F])[F] >> O[O][In](<-[OH2])([F])[F] + [NH2][In]([OH])([OH])<-[OH2]", "free_energy_at_25_C_kJ_per_mol": {"ωB97M-V": 24.3, "PBE0-D3(BJ)": 30.9, "r²SCAN-D4": 21.7, "LC-ωPBE-D3(BJ)": 28.4, "CCSD(T)": 23.0, "ωB97M-V in C-PCM": 30.2}, "energy_without_thermal_terms_by_ωB97M-V_kJ_per_mol": 40.4}, "other_saddles_or_held_points": {"about": "These are the structures' own B3LYP-D4 energies, with no thermal terms, above the reactants' complex. None is on the paths above.", "list": [{"between": ["intermediate 2", "intermediate 1"], "is_a_saddle": true, "energy_kJ_per_mol": 13.7, "changing_bonds_ang": ["O–H 1.18", "O–H 1.24"]}]}, "starts_in_the_search": 10838, "series": ["MF₂(H₂O)–NHM(OH)₂(H₂O), in which what changes is the element M", "InF₂(H₂O)–NHIn(OH)₂(H₂O) with each etchant"], "structures_ang": {"the separate cluster": ["O 0.804 2.927 0.760", "In -0.358 1.436 -0.021", "O -2.125 1.765 -0.997", "O 0.964 0.552 -1.537", "N -0.626 -0.215 1.356", "In 0.046 -2.155 0.717", "O 1.174 -1.918 -1.001", "F -1.500 -3.438 0.417", "F 1.169 -3.042 2.159", "H 0.488 3.785 0.436", "H -2.077 2.602 -1.483", "H -1.624 -0.281 1.587", "H 1.851 0.950 -1.537", "H -0.151 0.016 2.237", "H 0.877 -2.516 -1.705", "H 1.088 -0.467 -1.388"], "the reactants' complex": ["O -3.534 1.576 0.215", "In -1.735 0.597 0.161", "O -1.644 -1.503 0.202", "O -1.553 0.616 -2.122", "N 0.299 1.274 0.271", "In 1.769 -0.051 -0.715", "O 3.310 1.687 -0.441", "F 2.238 -0.792 1.233", "F 3.430 -1.018 -1.494", "O -0.343 -2.420 2.319", "O 0.251 -1.201 2.810", "O 0.961 0.617 -2.578", "O -1.729 0.596 2.486", "O 0.598 -1.986 -0.986", "H -3.852 1.710 -0.691", "H -0.904 -2.102 1.546", "H -2.457 -1.933 -0.101", "H -0.551 0.621 -2.391", "H 0.566 1.422 1.247", "H 1.221 0.032 -3.304", "H 2.961 2.565 -0.667", "H 1.019 -2.728 -0.523", "H 1.035 -1.048 2.194", "H -0.322 -1.886 -0.567", "H -1.952 1.403 -2.526", "H -2.542 0.228 2.868", "H 0.363 2.192 -0.180", "H -1.000 -0.036 2.733", "H 4.097 1.570 -1.000"], "saddle 1": ["O -3.058 1.980 1.827", "In -1.481 0.814 1.223", "O -1.290 -1.173 1.815", "O -0.073 1.320 2.982", "N 0.078 1.524 -0.102", "In 1.962 0.465 -0.186", "O 1.546 0.254 -2.463", "F 3.382 1.908 -0.562", "F 2.127 0.555 1.939", "O 0.046 -2.097 -0.160", "O 1.065 -3.025 0.256", "O -0.892 -0.921 -2.354", "O -2.712 0.165 -0.628", "O 2.990 -1.336 -0.178", "H -2.853 2.381 2.685", "H -2.158 -1.605 1.823", "H 0.846 1.055 2.671", "H -0.028 2.271 3.170", "H 0.309 2.484 0.175", "H -1.231 -1.466 -3.081", "H 2.185 -0.326 -2.907", "H 3.317 -1.519 -1.073", "H 1.891 -2.453 0.123", "H -0.446 -1.817 0.691", "H -0.548 -1.551 -1.673", "H -3.208 0.895 -1.034", "H -0.300 1.592 -1.051", "H -2.126 -0.199 -1.344", "H 0.658 -0.176 -2.584"], "intermediate 1": ["O -3.666 1.186 -0.721", "In -1.812 0.608 -0.057", "O -1.580 -0.427 1.755", "O -2.035 -1.390 -1.157", "N 0.086 0.775 -1.063", "In 1.608 -0.698 -0.461", "O 2.750 -0.166 -2.405", "F 2.506 0.801 0.726", "F 3.257 -1.909 -0.157", "O 0.690 -1.451 1.572", "O 0.365 -2.855 1.448", "O 0.993 2.447 2.074", "O -1.465 2.563 1.115", "O 0.361 -2.336 -1.098", "H -3.901 2.032 -0.310", "H -1.656 0.174 2.511", "H -1.130 -1.858 -1.193", "H -2.649 -2.006 -0.727", "H 0.463 1.717 -0.928", "H 1.566 1.806 1.571", "H 2.191 -0.049 -3.191", "H 0.755 -2.909 -1.772", "H 0.290 -2.930 0.446", "H -0.257 -1.001 1.707", "H 0.988 2.123 2.988", "H -0.530 2.556 1.487", "H -0.068 0.676 -2.071", "H -1.530 3.357 0.561", "H 3.410 -0.837 -2.651"], "saddle 2": ["O -3.724 0.847 -0.320", "In -1.696 0.551 -0.205", "O -1.208 -0.145 1.807", "O -1.832 -1.644 -0.803", "N -0.043 0.795 -1.495", "In 1.913 -1.006 -0.113", "O 2.405 -0.202 -2.153", "F 2.395 0.870 0.613", "F 3.727 -1.945 0.095", "O 0.963 -1.386 1.809", "O 0.522 -2.775 1.878", "O 1.012 2.979 1.336", "O -1.538 2.616 0.783", "O 0.589 -2.498 -0.791", "H -4.135 0.093 -0.769", "H -1.170 0.570 2.463", "H -0.895 -2.047 -0.840", "H -2.342 -2.188 -0.182", "H 0.210 1.788 -1.462", "H 1.172 3.093 2.285", "H 1.510 0.247 -2.191", "H 0.946 -3.033 -1.514", "H 0.409 -2.998 0.920", "H -0.284 -0.645 1.844", "H 1.523 2.168 1.079", "H -0.574 2.803 1.004", "H -0.425 0.644 -2.435", "H -1.828 3.335 0.199", "H 2.400 -0.888 -2.843"], "the products' complex": ["O 0.071 -0.062 -2.048", "In -1.720 0.645 -1.209", "O -1.479 1.511 0.695", "O -3.599 0.405 -2.042", "N -1.430 2.609 -2.348", "In 1.920 -0.559 1.197", "O 0.280 0.525 2.207", "F 3.368 0.567 2.125", "F 3.266 -1.727 0.071", "O 0.493 -2.030 0.499", "O 0.913 -2.560 -0.796", "O 1.818 0.877 -0.490", "O -1.902 -1.347 -0.092", "O 2.030 -1.870 3.079", "H 0.226 -0.999 -1.816", "H 2.885 -1.835 3.541", "H -0.186 -0.017 2.863", "H -3.976 -0.438 -1.751", "H -2.148 3.301 -2.118", "H 1.520 1.754 -0.200", "H -0.450 0.929 1.574", "H 1.864 -2.812 2.902", "H 1.895 -2.476 -0.729", "H -1.369 2.472 0.650", "H 1.107 0.539 -1.181", "H -2.440 -1.276 0.712", "H -1.472 2.458 -3.360", "H -0.963 -1.624 0.209", "H -0.522 3.037 -2.145"], "saddle 3": ["O -3.205 0.448 1.830", "In -1.486 0.639 0.709", "O -0.155 1.138 2.591", "O -0.762 -1.512 1.271", "N 0.333 1.331 -0.286", "In 1.861 -0.191 -0.545", "O 2.255 0.345 -2.784", "F 1.666 -0.508 1.634", "F 3.629 0.862 -0.252", "O 0.092 -1.287 -1.738", "O 0.002 -2.616 -1.144", "O -2.363 2.758 0.281", "O -2.025 -0.238 -1.222", "O 2.538 -2.169 -0.734", "H -3.239 -0.448 2.196", "H -0.542 0.820 3.422", "H -0.629 -2.046 0.448", "H 0.159 -1.371 1.599", "H 0.727 2.122 0.230", "H -1.720 3.487 0.282", "H 3.192 0.316 -3.037", "H 2.966 -2.454 0.086", "H 0.976 -2.744 -0.921", "H 0.652 0.580 2.434", "H -3.057 3.021 0.908", "H -2.735 -0.894 -1.154", "H 0.074 1.699 -1.206", "H -1.006 -0.806 -1.519", "H 1.804 -0.281 -3.376"], "intermediate 2": ["O -3.198 1.984 1.589", "In -1.430 1.107 1.023", "O -1.311 -1.058 1.551", "O -0.045 1.567 2.586", "N 0.071 1.508 -0.471", "In 1.806 0.148 -0.470", "O 1.474 -0.295 -2.724", "F 3.219 1.576 -0.981", "F 3.294 -1.345 -0.435", "O 0.502 -1.615 -0.123", "O 1.234 -2.858 0.046", "O -1.024 -1.318 -2.223", "O -2.674 0.248 -0.759", "O 2.080 0.435 1.751", "H -3.068 2.438 2.435", "H -0.552 -1.410 0.950", "H 2.855 0.974 1.974", "H -0.355 1.251 3.448", "H 0.436 2.453 -0.320", "H -0.487 -1.624 -1.431", "H 0.544 -0.622 -2.815", "H 1.255 0.903 2.171", "H 2.163 -2.547 -0.104", "H -1.004 -1.172 2.466", "H -1.381 -2.116 -2.642", "H -2.148 -0.365 -1.342", "H -0.346 1.516 -1.406", "H -3.446 -0.261 -0.464", "H 1.537 0.498 -3.280"], "saddle 4": ["O -3.721 0.915 -0.144", "In -1.698 0.572 -0.169", "O -1.066 0.052 1.860", "O -1.917 -1.662 -0.539", "N -0.144 0.672 -1.593", "In 1.888 -1.044 -0.215", "O 2.212 -0.455 -2.359", "F 2.465 0.882 0.279", "F 3.699 -1.998 -0.064", "O 1.099 -1.203 1.808", "O 0.663 -2.573 2.057", "O 1.104 2.866 1.329", "O -1.390 2.749 0.489", "O 0.484 -2.564 -0.616", "H -4.188 0.100 -0.382", "H -0.961 0.837 2.421", "H -0.991 -2.089 -0.601", "H -2.390 -2.131 0.166", "H 0.138 1.655 -1.654", "H 1.580 3.674 1.086", "H 1.324 0.010 -2.362", "H 0.765 -3.185 -1.304", "H 0.455 -2.887 1.141", "H -0.143 -0.451 1.867", "H 1.618 2.122 0.921", "H -1.970 3.015 1.221", "H -0.602 0.467 -2.488", "H -0.448 2.856 0.823", "H 2.136 -1.201 -2.978"]}, "run_times": ["search by a learned potential (OrbMol-v2) plus a model of solvation (29 atoms): 661 s on 32 vCPUs (AMD EPYC).", "convergence of saddles, with the descents to their ends, by B3LYP-D4 in C-PCM water, in PySCF, 8 runs (29 atoms): 665 to 2,455 s each on 16 vCPUs (AMD EPYC, Intel Xeon).", "relaxation of the lowest candidates by B3LYP-D4 in C-PCM water, in PySCF, 6 runs (29 atoms): 333 to 780 s each on 16 vCPUs (AMD EPYC, Intel Xeon).", "search by a learned potential (OrbMol-v2) plus a model of solvation, 10 runs (11 to 29 atoms): 42 to 1,772 s each on 16 vCPUs (AMD EPYC, Intel Xeon).", "vibrations by B3LYP-D4 in C-PCM water, in PySCF, 8 runs (29 atoms): 800 to 1,306 s each on 32 vCPUs (AMD EPYC).", "def2-TZVPD single points in PySCF, in four functionals in SMD water, and in ωB97M-V also in C-PCM and a vacuum, 12 runs (29 atoms): 703 to 1,255 s each on 8 vCPUs (AMD EPYC, Intel Xeon).", "relaxation of the lowest candidates by B3LYP-D4 in C-PCM water, in PySCF (16 atoms): 458 s on 8 vCPUs (AMD EPYC).", "vibrations by B3LYP-D4 in C-PCM water, in PySCF (16 atoms): 270 s on 16 vCPUs (AMD EPYC).", "relaxation of the lowest candidates by B3LYP-D4 in C-PCM water, in PySCF, 4 runs (4 to 13 atoms): 19 to 146 s each on 4 vCPUs (AMD EPYC).", "vibrations by B3LYP-D4 in C-PCM water, in PySCF, 4 runs (4 to 13 atoms): 13 to 184 s each on 4 vCPUs (AMD EPYC, Intel Xeon).", "search by a learned potential (OrbMol-v2) plus a model of solvation, 2 runs (4 to 9 atoms): 60 to 112 s each on 4 vCPUs (AMD EPYC).", "def2-TZVPD single points in PySCF, in four functionals in SMD water, and in ωB97M-V also in C-PCM and a vacuum, 5 runs (4 to 16 atoms): 22 to 333 s each on 4 vCPUs (AMD EPYC, Intel Xeon)."]}